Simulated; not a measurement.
{"formula": "Sc2MnCo3", "space_group": "P6_3/mmc", "property": "plasma frequency and Fermi velocity", "method": {"name": "r²SCAN", "program": "The DFT code and BoltzTraP2 26.3.1", "known_error": "In our tests on 28 metals, its plasma frequencies missed the measured ones by 13% in the median and were mostly too high, most of all in the magnets Fe and FeSn, at 1.7 and 2.6 times the measured."}, "notes": ["BoltzTraP2 interpolated the bands from 105 irreducible k-points. The sums over the Fermi surface are at 300 K, without spin–orbit coupling. The plasma frequency is Drude's, unscreened. All electrons are taken to have one mean free path λ, which isn't calculated. Correlations that make electrons heavier are left out.", "These are the figures of the magnetic order that is given, and can change much with that order.", "The remaining notes are on the crystal's structure and ground state.", "r²SCAN puts the magnetic metals Cr, Fe and Co too low in energy beside many of their compounds, so one that has been made can seem unstable, most of all where that element is among its competing phases.", "r²SCAN can give a metal moments that are too large, or that the real one lacks, and can choose the wrong order."], "caution": "The crystal's structure or ground state is in some doubt; see the notes after the results.", "values": {"plasma_frequency_eV": 3.11, "rms_fermi_velocity_1e5_m_per_s": 2.92, "resistivity_times_mean_free_path_1e-16_ohm_m2": 17.0, "lowest_plasma_frequency_eV": 3.03, "highest_plasma_frequency_eV": 3.27, "resistivity_times_mean_free_path_along_best_axis_1e-16_ohm_m2": 16.5, "resistivity_times_mean_free_path_along_worst_axis_1e-16_ohm_m2": 17.3, "spin_polarisation_of_current_percent": 24}, "structure": {"cell": {"a": 4.933, "c": 8.185}, "sites": [["Sc", "4f", "1/3", "2/3", 0.0639], ["Mn", "2a", 0, 0, 0], ["Co", "6h", 0.8298, 0.6596, 0.25]], "relaxed_in": "r²SCAN", "starting_structure": "a calculated one from the Open Quantum Materials Database"}, "ground_state": {"method": "r²SCAN", "program": "dft", "energy_above_hull_meV_per_atom": 29, "magnetic_order": "ferromagnetic"}, "notes_on_the_results": {"notes": ["The plasma frequency is 3.03 eV in the ab plane and 3.27 along c, with a root mean square of 3.11.", "The resistivity times λ is 17.3 × 10⁻¹⁶ Ω m² in the ab plane and 16.5 along c, with a harmonic mean of 17.0.", "The mean plasma frequency is 2.45 eV for the majority spin and 1.92 eV for the minority spin, which add in squares. In these sums the two spins have 0.17 and 0.45 states per eV and atom, with root-mean-square velocities of 4.38 and 2.11 × 10⁵ m/s. With one relaxation time, the current's spin polarisation is 24%, in favour of the majority spin.", "The remaining notes are on the crystal's structure and ground state.", "The crystal lies 29 meV per atom above another structure of this formula, one from our own calculations in space group C2/c."]}, "run_times": {"this_property": ["r²SCAN single point with band energies, 3 runs (12 atoms, 600 k-points, spin-polarised): from 16 s (bands at 56 k-points) to 35 s (bands at 320 k-points) on 16 vCPUs (AMD EPYC), summing to 73 s.", "BoltzTraP2, band interpolation and Boltzmann transport, 2 runs (12 atoms, 17 bands): 6 s (56 irreducible k-points) and 6 s (105 irreducible k-points) on 4 vCPUs (AMD EPYC).", "Together these used 20 vCPU-minutes."]}}